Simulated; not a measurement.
{"formula": "ZrAl3", "space_group": "I4/mmm", "property": "plasma frequency and Fermi velocity", "method": {"name": "r²SCAN", "program": "The DFT code and BoltzTraP2 26.3.1", "known_error": "In our tests on 28 metals, its plasma frequencies missed the measured ones by 13% in the median and were mostly too high, most of all in the magnets Fe and FeSn, at 1.7 and 2.6 times the measured."}, "notes": ["BoltzTraP2 interpolated the bands from 351 irreducible k-points. The sums over the Fermi surface are at 300 K, without spin–orbit coupling. The plasma frequency is Drude's, unscreened. All electrons are taken to have one mean free path λ, which isn't calculated. Correlations that make electrons heavier are left out."], "caution": "The crystal's structure or ground state is in some doubt; see the notes after the results.", "values": {"plasma_frequency_eV": 4.45, "rms_fermi_velocity_1e5_m_per_s": 7.44, "resistivity_times_mean_free_path_1e-16_ohm_m2": 19.3, "lowest_plasma_frequency_eV": 3.52, "highest_plasma_frequency_eV": 4.85, "resistivity_times_mean_free_path_along_best_axis_1e-16_ohm_m2": 16.3, "resistivity_times_mean_free_path_along_worst_axis_1e-16_ohm_m2": 30.9}, "structure": {"cell": {"a": 4, "c": 17.229}, "sites": [["Zr", "4e", 0, 0, 0.1189], ["Al", "4c", 0, 0.5, 0], ["Al", "4d", 0, 0.5, 0.25], ["Al", "4e", 0, 0, 0.3745]], "relaxed_in": "r²SCAN", "starting_structure": "a measured one from the Crystallography Open Database"}, "ground_state": {"method": "r²SCAN", "program": "dft", "energy_above_hull_meV_per_atom": 0, "magnetic_order": "none"}, "notes_on_the_results": {"notes": ["The plasma frequency is 4.85 eV in the ab plane and 3.52 along c, with a root mean square of 4.45.", "The resistivity times λ is 16.3 × 10⁻¹⁶ Ω m² in the ab plane and 30.9 along c, with a harmonic mean of 19.3.", "The remaining notes are on the crystal's structure and ground state.", "Only estimates put some other structures of this formula higher, so one may still be lower. They rest on stored DFT results in the DFT code's r²SCAN."]}, "run_times": {"this_property": ["r²SCAN single point with band energies, 2 runs (8 atoms, 400 k-points): 9 s (bands at 60 k-points) and 13 s (bands at 157 k-points) on 4 vCPUs (Intel Xeon).", "r²SCAN single point with band energies, 3 runs (8 atoms, 400 k-points): from 3 s to 9 s (both of those: bands at 320 k-points) on 16 vCPUs, summing to 19 s.", "BoltzTraP2, band interpolation and Boltzmann transport, 3 runs (8 atoms): from 5 s (4 bands, 60 irreducible k-points) to 6 s (5 bands, 351 irreducible k-points) on 4 vCPUs (AMD EPYC), summing to 17 s.", "Together these used 7.7 vCPU-minutes."]}}